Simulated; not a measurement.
{"formula": "Bi2Pt2O7", "space_group": "Fd-3m", "property": "point defect", "of": {"defect": "interstitial Bi"}, "method": {"name": "r²SCAN supercell at one k-point, searched from several starting structures in PBEsol, corrected for its size, and set against HSE06's band edges", "program": "VASP 6.6.1, with our DFT code for the band edges and the permittivity, and pydefect 0.10.1 for the correction"}, "notes": ["By these energies the crystal can't form from O₂ at 1000 K and 1 bar (−1.10 eV for O), so, of the growths that its competing phases allow, the one that needs the least of that gas is taken, whether or not it is the best. These energies put the crystal 11 meV per atom above its competing phases of other formulas, which is within the functional's error, so it is taken as level with them, which narrows the chemical potentials' range or fixes them. From its element at 0 K, whatever else that would form, it costs 1.58 eV less.", "The remaining notes are on the crystal's structure and ground state.", "The ground state's two gaps alone don't show whether spin–orbit coupling has inverted the bands.", "With spin–orbit coupling a gap in r²SCAN is usually too narrow, unless the bands are inverted, so it needn't be nearer the real one than the gap without."], "caution": "Some of these results are doubtful; see the notes after them.", "values": {"host_band_gap_eV": 2.09, "stable_charges": [3, 2, 1, 0], "further_charges_may_be_stable": true, "transition_levels": [{"charges": "+3/+2", "above_valence_band_eV": 1.34, "below_conduction_band_eV": 0.75}, {"charges": "+2/+1", "above_valence_band_eV": 1.39, "below_conduction_band_eV": 0.7}, {"charges": "+1/0", "above_valence_band_eV": null, "below_conduction_band_eV": null}], "formation_energy_with_fermi_level_at_valence_band_top_eV": {"+3": 3.4, "+2": 4.74, "+1": 6.13, "0": null}, "formation_energy_with_fermi_level_in_mid_gap_eV": 6.53, "growth_for_these_energies": {"chemical_potentials_from_elements_at_0_K_eV": {"Bi": -1.58}, "in_equilibrium_with": ["the phases into which the crystal would decompose, in its place", "solid Bi₂O₃ from the Materials Project", "solid BiPt₂O₄ from our own calculations", "solid Bi₃Pt₃O₁₁ from the Materials Project"]}, "unpaired_electrons": {"+3": 0, "+2": 1, "+1": 2}, "capture_of_a_carrier": {"charge_before": 2, "captures": "hole", "zero_phonon_line_eV": 1.34, "relaxation_energy_eV": 0.34, "mean_phonon_energy_meV": 50, "huang_rhys_factor": 6.8, "classical_barrier_to_nonradiative_capture_eV": 0.73, "emission_peak_if_radiative_eV": 1.0, "emission_width_at_300_K_eV": 0.36}}, "structure": {"origin_choice": 2, "cell": {"a": 10.423}, "sites": [["Bi", "16c", 0, 0, 0], ["Pt", "16d", 0.5, 0.5, 0.5], ["O", "8a", 0.125, 0.125, 0.125], ["O", "48f", 0.4183, 0.125, 0.125]], "relaxed_in": "r²SCAN", "starting_structure": "a calculated one from the Materials Project"}, "ground_state": {"method": "r²SCAN", "program": "our DFT code", "energy_above_hull_meV_per_atom": 11, "magnetic_order": "none"}, "notes_on_the_results": {"notes": ["Charges from +3 to +1 were calculated, in a supercell of 88 atoms whose images lie 10.4 Å apart. There, at one mean-value k-point, away from Γ, VASP relaxed 14 defect structures with PBEsol, and then, with r²SCAN, the best at each charge that the defect held. A relaxation stops, often at its first step in the second functional, once it is predicted to gain under 4 meV more in the first or 8 meV in the second, and that gain is counted. One that runs out of steps may have up to 50 meV left. The size correction (after Kumagai and Oba) uses a static permittivity of 34.", "Aligned by the mean electrostatic potential, HSE06's valence-band top lies 0.71 eV below r²SCAN's, and its conduction-band bottom 0.39 eV above r²SCAN's, whose gap is 0.99 eV with the supercell's settings. These values leave out spin–orbit coupling, which narrows the ground state's gap by 0.25 eV. Unless it is said below, a deep level stays put while those edges move, so its depth changes by that edge's shift.", "The level (+1/0) isn't given: a further electron may well be held like the one before it, but this method can't show how deeply. It isn't known whether the defect can turn negative.", "At a charge of +3, it has 7 O at 2.28 to 2.51 Å. At a charge of +2, with one unpaired electron and 53% of the atoms' spin on two Pt, it has 7 O at 2.23 to 2.58 Å. At a charge of +1, with two unpaired electrons and 59% of the atoms' spin on three Pt, it has 7 O at 2.22 to 2.62 Å.", "At a charge of +2 the defect can capture a hole from the valence-band top, which frees 1.34 eV. The atoms then move, by 2.3 amu^½ Å in mass-weighted distance, and give 0.34 eV to phonons, so the emission peaks at 1.00 eV. Of that relaxation, 0.16 eV is the correction for the cell's size, mostly for the ions' polarisation beyond it. The motion and its forces are only those within the cell. By the forces that set off that motion, the phonons' mean energy is 50 meV, and so the Huang–Rhys factor is 6.8. That makes the band 0.31 eV wide at half its height in the cold, and 0.36 eV at 300 K. The two states' parabolas cross 0.73 eV up, which is the classical barrier to capture without light. Any error in HSE06's gap passes into these energies. Stiff modes rule the phonons' mean energy, so the Huang–Rhys factor is a lower bound. In our tests in GaN, this method's emission peaks were 0.15 to 0.9 eV too low.", "The search stops at a charge of +3, though the defect has more electrons to lose. So a level may be missing, and the formation energy too high where the Fermi level is low.", "These numbers aren't settled, and are only for information. With the Fermi level at the valence-band top, the formation energy came out at 8.20 eV or less at a charge of 0. A bound isn't a run's energy, but that of the next charge with a weakly bound carrier added.", "The charge +2 is stable by only 0.02 eV, which is within this method's error, so it may not be stable at all. Each charge's spin was chosen at a k-point that splits degenerate levels, and in PBEsol unless another came close there, so a higher one may be the true one. Only its likeliest places were calculated, so a lower one may have been missed. Only the nearest neighbours are listed, so longer bonds may be left out.", "The remaining notes are on the crystal's structure and ground state.", "In our tests on compounds of Rh, Ir, Pd, Pt or Au with oxygen or a halogen, so narrow a gap in r²SCAN was typically 45 to 65% narrower than HSE06's, which may itself be too wide."], "on_the_method": {"known_error": "This sort of defect wasn't checked systematically, but donors' levels deeper than 0.1 eV were 0.4 eV from measured ones on average, and anion vacancies' 0.6 eV; formation energies were 0.5 eV off for Schottky and Frenkel pairs, nearly all in halides, and a like calculation of neutral oxygen vacancies was 0.8 eV off."}}, "run_times": {"this_property": ["Our DFT code, HSE06 single point (22 atoms, 4×4×4 k-mesh): 23 s on 16 vCPUs (AMD EPYC).", "Our DFT code, r²SCAN single point with band energies (22 atoms, 4×4×4 k-mesh, bands at 4 k-points): 14 s on 4 vCPUs (Intel Xeon).", "Our DFT code, r²SCAN DFPT Γ-point phonons, permittivity and Born charges with their ground state (22 atoms, 5×5×5 k-mesh, further k-points of its own for the field's response): 86 s on 16 vCPUs (AMD EPYC).", "Our DFT code, r²SCAN DFPT Γ-point phonons with their ground state (22 atoms, 7×7×7 k-mesh): 2.9 min on 16 vCPUs (AMD EPYC).", "pydefect, finite-size charge corrections, 25 runs: 1 to 5 s each on 4 vCPUs (AMD EPYC), summing to 63 s.", "Its runs, timed or not, include those on the perfect crystal, and any on an element, but not those behind its hull of competing phases."]}}